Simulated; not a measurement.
{"formula": "MgCd2Te3", "space_group": "Cc", "property": "Seebeck coefficient against doping and temperature", "of": {"carriers": "electrons"}, "method": {"name": "Boltzmann equation at a constant relaxation time, on r²SCAN's bands with spin–orbit coupling and without rVV10", "program": "The DFT code and BoltzTraP2 26.3.1", "known_error": "In our only tests with gaps over 1 eV in r²SCAN, on three oxides and TiCoSb, whose gaps reach 2.2 eV, it fell short of all 14 measured coefficients, typically by a third."}, "notes": ["BoltzTraP2 interpolated the bands from 226 k-points that symmetry leaves distinct, and misses further points near the edges by about 1 meV.", "Each mass is that of one parabolic band with as many electrons and the same conductivity or Seebeck coefficient.", "The values without an axis are for grains of all orientations side by side. In so low a symmetry the axes are the conductivity's principal ones, which are found anew at each doping and temperature.", "While one sign of carrier conducts, the coefficient depends on how the relaxation time changes with energy, and not on its length. The second set of values has scattering in proportion to the density of states, which in doped crystals missed measurements by more, nearly always falling short, and sometimes had the wrong sign.", "The highest power factor is sought among the dopings of 10¹⁷ to 10²¹ per cm³ that give the coefficient the carriers' own sign, and leave the Fermi level within 0.5 eV of the gap.", "Doping only moves the Fermi level in the static crystal's bands, which is crude at 10²¹ per cm³. Phonon drag and polarons are left out, and whether the crystal can be so doped or so heated isn't calculated.", "The remaining notes are on the crystal's structure and ground state.", "The gap in r²SCAN+rVV10 is typically 20 to 30% too narrow, by our tests.", "With spin–orbit coupling a gap in r²SCAN+rVV10 is usually too narrow, so it needn't be nearer the real one than the gap without."], "caution": "Some of these results are doubtful; see the notes after them.", "structure": {"cell": {"a": 7.946, "b": 13.766, "c": 7.953, "beta": 109.47}, "sites": [["Mg", "4a", 0, 0.0829, 0], ["Cd", "4a", 0.0007, 0.2493, 0.5018], ["Cd", "4a", 0.0013, 0.4166, 0.0012], ["Te", "4a", 0.3715, 0.0836, 0.1244], ["Te", "4a", 0.3776, 0.2522, 0.6251], ["Te", "4a", 0.3784, 0.4189, 0.1291]], "relaxed_in": "r²SCAN+rVV10", "starting_structure": "a calculated one from the Alexandria database"}, "values": {"net_doping_per_cm3": [1e+18, 1e+19, 1e+20, 1e+21], "seebeck_coefficient_microvolt_per_K": {"300 K": [-244, -88, -24, null], "600 K": [-334, -155, -49, null], "900 K": [-392, -204, -76, null]}, "seebeck_coefficient_with_scattering_by_density_of_states_microvolt_per_K": {"300 K": [-193, -52, -3, null], "600 K": [-278, -104, -9, null], "900 K": [-329, -144, -17, null]}, "seebeck_coefficient_by_axis_microvolt_per_K": {"best conducting": {"300 K": [-244, -88, -24, null], "600 K": [-335, -155, -49, null], "900 K": [-392, -205, -78, null]}, "second": {"300 K": [-244, -88, -24, null], "600 K": [-334, -155, -48, null], "900 K": [-391, -204, -75, null]}, "third": {"300 K": [-244, -88, -24, null], "600 K": [-334, -155, -48, null], "900 K": [-391, -204, -74, null]}}, "conductivity_over_relaxation_time_1e18_per_ohm_m_s": {"300 K": [0.19, 1.7, 12, null], "600 K": [0.17, 1.6, 12, null], "900 K": [0.16, 1.5, 11, null]}, "conductivity_over_relaxation_time_by_axis_1e18_per_ohm_m_s": {"best conducting": {"300 K": [0.19, 1.8, 12, null], "600 K": [0.18, 1.7, 12, null], "900 K": [0.16, 1.5, 11, null]}, "second": {"300 K": [0.19, 1.7, 12, null], "600 K": [0.17, 1.6, 11, null], "900 K": [0.16, 1.5, 11, null]}, "third": {"300 K": [0.19, 1.7, 12, null], "600 K": [0.17, 1.6, 11, null], "900 K": [0.16, 1.5, 11, null]}}, "undoped_seebeck_coefficient_microvolt_per_K": {"900 K": -565}, "undoped_seebeck_coefficient_with_scattering_by_density_of_states_microvolt_per_K": {"900 K": -876}, "undoped_seebeck_coefficient_by_axis_microvolt_per_K": {"best conducting": {"900 K": -567}, "second": {"900 K": -558}, "third": {"900 K": -570}}, "undoped_conductivity_over_relaxation_time_1e18_per_ohm_m_s": {"900 K": 0.00026}, "undoped_conductivity_over_relaxation_time_by_axis_1e18_per_ohm_m_s": {"best conducting": {"900 K": 0.00026}, "second": {"900 K": 0.00026}, "third": {"900 K": 0.00025}}, "undoped_carriers_of_each_sign_per_cm3": {"900 K": 1300000000000000.0}, "fermi_level_above_the_conduction_band_bottom_eV": {"300 K": [0.0, 0.11, 0.43, null], "600 K": [-0.07, 0.09, 0.42, null], "900 K": [-0.16, 0.05, 0.4, null]}, "conductivity_mass_in_electron_masses": {"300 K": [0.15, 0.16, 0.24, null], "600 K": [0.16, 0.17, 0.24, null], "900 K": [0.18, 0.19, 0.25, null]}, "seebeck_mass_in_electron_masses": {"300 K": [0.14, 0.14, 0.17, null], "600 K": [0.14, 0.15, 0.18, null], "900 K": [0.15, 0.15, 0.19, null]}, "highest_power_factor_over_relaxation_time_1e10_W_per_m_K2_s": {"300 K": 1.5, "600 K": 4.0, "900 K": 7.1}, "doping_at_that_power_factor_per_cm3": {"300 K": 4e+18, "600 K": 1e+19, "900 K": 3e+19}, "seebeck_coefficient_at_that_power_factor_microvolt_per_K": {"300 K": -136, "600 K": -135, "900 K": -137}, "gap_of_these_bands_eV": 1.58}, "ground_state": {"method": "r²SCAN+rVV10", "program": "dft", "energy_above_hull_meV_per_atom": 2, "magnetic_order": "none"}, "notes_on_the_results": {"notes": ["The bands have a gap of 1.58 eV, against a gap of 1.84 eV without spin–orbit coupling.", "Within 0.3 eV of their bottom, the conduction bands have minima at Γ (one valley).", "The undoped values hang on the gap, and the coefficient above all on the assumption that electrons and holes have the same relaxation time. At 900 K they hold only for a perfect crystal, since a real one's defects can outnumber so few carriers. At 900 K the coefficient can be tens of μV/K off, since the sums count no state over 18 kT from the Fermi level. At 300 and 600 K the gap is too wide for the sums to give them.", "A null Seebeck coefficient at one doping is where the Fermi level would lie over 0.5 eV beyond the gap, which wasn't calculated."]}, "run_times": {"this_property": ["r²SCAN single point, 2 runs (12 atoms): 16 s (3×3×3 k-mesh) and 43 s (96 k-points) on 4 vCPUs (Intel Xeon 6975P-C).", "r²SCAN single point with band energies, 2 runs (12 atoms, 3×3×3 k-mesh): 18 s (bands at 5 k-points) and 40 s (bands at 80 k-points) on 4 vCPUs.", "r²SCAN+SOC single point with band energies, 4 runs (12 atoms, 3×3×3 k-mesh): from 29 s (bands at 18 k-points) to 1.9 min (bands at 115 k-points) on 16 vCPUs (AMD EPYC), summing to 4.6 min.", "BoltzTraP2, band interpolation and Boltzmann transport (12 atoms, 14 bands, 226 irreducible k-points): 10 s on 4 vCPUs (Intel Xeon).", "BoltzTraP2, band interpolation and search for valleys (12 atoms, 14 bands, 226 irreducible k-points): 7 s on 4 vCPUs (Intel Xeon).", "Together these used 82 vCPU-minutes."]}}